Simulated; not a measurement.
{"formula": "PtVTe4", "space_group": "C2/m", "property": "band gap", "method": {"name": "HSE06, without phonons or spin–orbit coupling", "program": "dft", "known_error": "In our tests HSE06 left no gap in two magnets that are measured to have one of about 1 eV or more."}, "notes": ["The calculation keeps the crystal's symmetry, so it could miss a gap that needs orbitals or charges to order, or atoms to pair.", "The remaining notes are on the crystal's structure and ground state.", "r²SCAN+rVV10 can give a metal moments that are too large, or that the real one lacks, and can choose the wrong order."], "caution": "The crystal's structure or ground state is in some doubt; see the notes after the results.", "structure": {"cell": {"a": 12.818, "b": 3.802, "c": 6.731, "beta": 100.17}, "sites": [["Pt", "2a", 0, 0, 0], ["V", "2d", 0, 0.5, 0.5], ["Te", "4i", 0.1251, 0, 0.3677], ["Te", "4i", 0.3783, 0, 0.1214]], "relaxed_in": "r²SCAN+rVV10", "starting_structure": "a calculated one from the Alexandria database"}, "values": {"band_gap_eV": 0.0}, "ground_state": {"method": "r²SCAN+rVV10", "program": "dft", "energy_above_hull_meV_per_atom": 101, "band_gap_eV": 0.0, "band_gap_with_spin_orbit_eV": 0.0, "magnetic_order": "ferromagnetic", "kind_of_order_is_decided_in_this_method": false}, "notes_on_the_results": {"notes": ["Neither spin has a gap at the Fermi level in HSE06.", "The remaining notes are on the crystal's structure and ground state.", "The magnetic order is undecided, since the lowest states are too close to rank with confidence."]}, "run_times": {"this_property": ["HSE06 single point with band energies, 2 runs (6 atoms, 96 k-points, bands at 7 k-points, spin-polarised): 57 s to 3.9 min each on 16 vCPUs (Intel Xeon).", "PBEsol+U single point, 6 runs (6 atoms, 16 k-points, spin-polarised): 5 to 6 s each on 4 vCPUs (Intel Xeon), summing to 31 s.", "PBEsol+U search for the lowest filling of the orbitals (6 atoms, 16 k-points, spin-polarised, light settings): 7 s on 4 vCPUs (Intel Xeon).", "Together these used 80 vCPU-minutes."]}}